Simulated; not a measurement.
{"formula": "Ti5Ga2Al", "space_group": "I4/mmm", "property": "electric field gradients and quadrupole couplings", "method": {"name": "r²SCAN", "program": "dft", "known_error": "In our tests on 74 crystals, 83 quadrupole couplings of various elements lay typically 10% from the measured ones, and within 25% four times in five, though small ones can be far off."}, "notes": ["The gradients are for atoms at rest. Vzz is the tensor's principal value of largest size. A coupling is the size of eQVzz/h, for the isotope's tabulated quadrupole moment Q (Stone, IAEA, INDC(NDS)-0833, 2021). A site's number counts its element's sites in the structure's order."], "caution": "Some of these results are doubtful; see the notes after them.", "values": {"sites": {"Ti1": {"Vzz_1e21_V_per_m2": -4.65, "asymmetry": 0.0, "isotope": "49Ti", "quadrupole_coupling_size_MHz": 27.8, "highest_NQR_line_MHz": 5.95}, "Ti2": {"Vzz_1e21_V_per_m2": -2.69, "asymmetry": 0.59, "isotope": "49Ti", "quadrupole_coupling_size_MHz": 16.1, "highest_NQR_line_MHz": 3.32}, "Ga": {"Vzz_1e21_V_per_m2": -7.73, "asymmetry": 0.0, "isotope": "69Ga", "quadrupole_coupling_size_MHz": 32.0, "highest_NQR_line_MHz": 16.0}, "Al": {"Vzz_1e21_V_per_m2": 0.04}}}, "structure": {"cell": {"a": 4.005, "c": 16.011}, "sites": [["Ti", "2a", 0, 0, 0], ["Ti", "8g", 0, 0.5, 0.1289], ["Ga", "4e", 0, 0, 0.2496], ["Al", "2b", 0, 0, 0.5]], "relaxed_in": "r²SCAN", "starting_structure": "a calculated one from the Alexandria database"}, "ground_state": {"method": "r²SCAN", "program": "dft", "energy_above_hull_meV_per_atom": 64, "magnetic_order": "none"}, "notes_on_the_results": {"notes": ["By Löwdin's projections, Al's p orbital along the axis of Vzz holds 0.93 electrons, and the two across it 0.92 each on average. These counts move charge from anions to cations, so they compare only between sites with like neighbours, and to about 0.03 electron. In our tests an imbalance of under 0.2 electron followed the gradient poorly.", "At Ti1, Ti2 and Ga, a coarser mesh of k-points may change the gradient by up to a quarter, or by 0.04 × 10²¹ V/m² where it is small.", "At Al the asymmetry comes out as 0.00, with Vzz along c, and 27Al's coupling and highest NQR line as 0.128 and 0.038 MHz. Only Vzz is given as a value, and it shows only that the gradient is near zero, since in a metal so small a one may be mostly the k-mesh's noise."]}, "run_times": {"this_property": ["r²SCAN single point with electric field gradients (8 atoms, 3,087 k-points): 14 s on 16 vCPUs (AMD EPYC).", "r²SCAN single point with electric field gradients (8 atoms, 1,600 k-points): 20 s on 4 vCPUs (AMD EPYC).", "r²SCAN single point (8 atoms, 675 k-points): 18 s on 4 vCPUs (AMD EPYC).", "Together these used 6.3 vCPU-minutes."]}}